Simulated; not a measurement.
{"formula": "AgBiOS", "space_group": "P4/nmm", "property": "dielectric response", "method": {"name": "r²SCAN perturbation theory, at 0 K", "program": "dft", "known_error": "In our tests of r²SCAN on salts of Pb or Bi, without spin–orbit coupling, no electronic permittivity under 10 was compared with a measurement."}, "notes": ["The indices and the reflectance, at normal incidence, hold well below the gap and above the vibrations, and the polarisability is by Clausius and Mossotti's relation. A single permittivity is a mean over directions, and the single index and the reflectance follow from the mean electronic permittivity. The principal indices are listed lowest first, and the birefringence is their spread.", "Tensors have x along a and y in the plane of a and b, and a Born tensor is that of the atom at its site's listed position, with a row for each direction of the field.", "The listed frequencies are harmonic, at Γ and transverse, with each degenerate set given once, and a negative one is imaginary. Stability away from Γ wasn't calculated.", "The remaining notes are on the crystal's structure and ground state.", "r²SCAN puts Cu's and Ag's filled d levels too high, so such a compound's gap is typically 0.6 to 1.1 eV too narrow, and can close.", "With spin–orbit coupling a gap in r²SCAN is usually too narrow, so it needn't be nearer the real one than the gap without."], "caution": "Some of these results are doubtful; see the notes after them.", "values": {"static_permittivity": null, "electronic_permittivity": 9.61, "ionic_permittivity": null, "refractive_index": 3.1, "principal_refractive_indices": [2.995, 3.151, 3.151], "birefringence": 0.156, "reflectance_below_the_gap": 0.262, "electronic_polarisability_Å3_per_formula_unit": 12.6, "static_permittivity_tensor": null, "electronic_permittivity_tensor": [[9.93, 0, 0], [0, 9.93, 0], [0, 0, 8.97]], "born_charges_e": [{"site": "Ag", "mean": 1.26, "tensor": [[1.22, 0, 0], [0, 1.22, 0], [0, 0, 1.32]]}, {"site": "Bi", "mean": 5.76, "tensor": [[6.07, 0, 0], [0, 6.07, 0], [0, 0, 5.14]]}, {"site": "O", "mean": -3.82, "tensor": [[-3.9, 0, 0], [0, -3.9, 0], [0, 0, -3.66]]}, {"site": "S", "mean": -3.2, "tensor": [[-3.39, 0, 0], [0, -3.39, 0], [0, 0, -2.81]]}], "infrared_active_frequencies_cm-1": [-32, 27, 84, 168, 261, 442], "permittivity_that_each_adds": null, "other_optical_frequencies_cm-1": [52, 55, 130, 152, 165, 260, 369, 418], "highest_polar_longitudinal_frequency_cm-1": 504}, "structure": {"origin_choice": 2, "cell": {"a": 3.941, "c": 9.201}, "sites": [["Ag", "2a", 0.75, 0.25, 0], ["Bi", "2c", 0.25, 0.25, 0.3648], ["O", "2b", 0.75, 0.25, 0.5], ["S", "2c", 0.25, 0.25, 0.8015]], "relaxed_in": "r²SCAN", "starting_structure": "a calculated one, made by putting other elements into a structure from the Materials Project or the Crystallography Open Database and relaxing it with the learned potential PET-OMat"}, "ground_state": {"method": "r²SCAN", "program": "dft", "energy_above_hull_meV_per_atom": 11, "magnetic_order": "none"}, "notes_on_the_results": {"notes": ["The least direct gap is only 1.18 eV in r²SCAN, whose gaps are usually too narrow, and spin–orbit coupling is left out, so the electronic permittivity and the figures that follow from it may be far off.", "The static permittivity is too unsure to count as a result. A vibration at Γ is imaginary, at 32i cm⁻¹, so in r²SCAN the crystal would distort, unless zero-point motion or heat holds it. The ions' response holds only at a minimum. Moving the atoms along the vibration at 32i cm⁻¹ would lower the space group to Aem2 or Pmn2_1, or further, depending on how its components are combined. From the electrons and the real vibrations alone, the static permittivity would be 20.3 in the plane of a and b and 29.4 along c, with a mean of 23.4. That leaves out a polar vibration that came out imaginary or at zero, so a real crystal's value may be far higher for a field along that vibration's dipole.", "The lowest optical vibration's kinetic energy is 80% S, and the highest one's 88% O.", "The structure's symmetry forbids piezoelectricity.", "The remaining notes are on the crystal's structure and ground state.", "The crystal lies 11 meV per atom above another structure of this formula, one from our own calculations in space group Pcca."]}, "run_times": {"this_property": ["r²SCAN DFPT Γ-point phonons, permittivity and Born charges with their ground state (8 atoms, 192 k-points, further k-points of its own for the field's response): 35 s on 16 vCPUs (AMD EPYC).", "r²SCAN DFPT Γ-point phonons with their ground state (8 atoms, 600 k-points): 87 s on 16 vCPUs (Intel Xeon).", "Together these used 33 vCPU-minutes."]}}